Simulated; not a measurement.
{"formula": "AuBr", "space_group": "P4_2/ncm", "property": "electric field gradients and quadrupole couplings", "method": {"name": "r²SCAN+rVV10", "program": "dft", "known_error": "These runs use's own PAW data, which differ from the ground state's."}, "notes": ["The gradients are for atoms at rest. Vzz is the tensor's principal value of largest size. A coupling is the size of eQVzz/h, for the isotope's tabulated quadrupole moment Q (Stone, IAEA, INDC(NDS)-0833, 2021).", "Spin–orbit coupling is left out, which can move the gradients at and beside Au. In our tests it moved some heavy elements' by next to nothing, and Bi's in Bi₂Se₃ by over half.", "The remaining notes are on the crystal's structure and ground state.", "In our tests on compounds of Rh, Ir, Pd, Pt or Au with oxygen or a halogen, the gap in r²SCAN+rVV10 was typically 30 to 50% narrower than HSE06's, which may itself be too wide."], "structure": {"origin_choice": 2, "cell": {"a": 4.156, "c": 12.6}, "sites": [["Au", "4c", 0, 0, 0.5], ["Br", "4e", 0.25, 0.25, 0.1584]], "relaxed_in": "r²SCAN+rVV10", "starting_structure": "a measured one from the Crystallography Open Database"}, "values": {"sites": {"Au": {"Vzz_1e21_V_per_m2": -23.8, "asymmetry": 0.44, "Vzz_axis": "towards a neighbouring Br", "isotope": "197Au", "quadrupole_coupling_size_MHz": 315, "highest_NQR_line_MHz": 163}, "Br": {"Vzz_1e21_V_per_m2": -39.6, "asymmetry": 0.68, "isotope": "79Br", "quadrupole_coupling_size_MHz": 296, "highest_NQR_line_MHz": 159}}}, "ground_state": {"method": "r²SCAN+rVV10", "program": "dft", "energy_above_hull_meV_per_atom": 8, "magnetic_order": "none"}, "notes_on_the_results": {"notes": ["By Löwdin's projections in the DFT code, Au's d orbitals hold 9.75 electrons, and dxy + dx²−y² − (dxz + dyz)/2 − dz² is +0.17, with z along the axis of Vzz. These counts move charge from anions to cations, so they compare only between sites with like neighbours, and to about 0.03 electron. A positive imbalance makes Vzz more positive, but uneven p orbitals, which aren't counted, often outweigh it.", "The gradient at Au is less sure than the known error says. Those of linear gold(I) were 11 to 38% too small, and those of square-planar gold(III) up to 1.9 mm/s off, most of all where the measured one is near zero.", "The remaining notes are on the crystal's structure and ground state.", "An estimate puts this formula's other structure higher. It rests on a stored DFT result in the DFT code's r²SCAN+D4, shifted by a fit to the scale of the DFT code's r²SCAN+rVV10. Only the shift depends on a structure that a learned potential relaxed."]}, "run_times": {"this_property": ["r²SCAN+rVV10 single point with electric field gradients (8 atoms, 243 k-points): 8 s on 4 vCPUs (Intel Xeon).", "r²SCAN+rVV10 single point (8 atoms, 243 k-points): 13 s on 4 vCPUs (AMD EPYC).", "Together these used 84 vCPU-seconds."]}}